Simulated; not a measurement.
{"formula": "Pd2HfF8", "space_group": "C2/m", "property": "relaxed structure and formation energy", "method": {"name": "r²SCAN", "program": "dft", "known_error": "On oxides and halides in our tests, it missed measured formation enthalpies by 0.07 eV per atom and volumes by 1% on average. Its competing phases and elements may have used any of our builds. Put on one zero, their energies agreed within 0.13 meV per atom in nine of ten, but about one magnetic run in fifty ended in another state."}, "notes": ["DFT took every step of the relaxation. No distortion of lower symmetry was looked for, except any that an order of spins or orbitals brings, so the crystal may be unstable against one.", "The values with spin–orbit coupling rest on a further run, with no atom moved and the spins started along c. All the others leave it out.", "The hull is built from a list of measured and predicted phases of these elements, in the same method. Most of those were relaxed by a learned potential and then loosely by DFT, which in a few left the potential's cell as it was.", "In our tests the cohesive energies of 22 transition metals missed by 0.4 eV per atom on average, and a compound carries its elements' errors in proportion.", "A label such as F1 counts that element's sites, in the structure's order.", "The formation energy is relative to fcc Pd (ferromagnetic in r²SCAN, unlike the real metal; the moments lower that metal by about 10 meV per Pd atom), hcp Hf and F₂ molecules.", "Our list of phases has no other structure of this formula, so none was compared.", "Its gap is called direct or indirect in the zone of the magnetic cell, which is twice as large as the crystal's primitive cell and folds its bands.", "r²SCAN can choose the wrong magnetic order, or give one to a crystal that really has none."], "caution": "Some of these results are doubtful; see the notes after them.", "structure": {"cell": {"a": 9.631, "b": 7.233, "c": 4.443, "beta": 96.59}, "sites": [["Pd", "4i", 0.377, 0, 0.7351], ["Hf", "2a", 0, 0, 0], ["F", "4i", 0.1534, 0, 0.7352], ["F", "4i", 0.3969, 0, 0.2407], ["F", "8j", 0.1057, 0.2013, 0.2388]], "relaxed_in": "r²SCAN", "before_relaxation": {"source": "a calculated one from the Alexandria database", "space_group": "C2/m", "cell": {"a": 9.868, "b": 7.303, "c": 4.503, "beta": 93.1}, "sites": [["Pd", "4i", 0.3799, 0, 0.7461], ["Hf", "2a", 0, 0, 0], ["F", "4i", 0.1605, 0, 0.7443], ["F", "4i", 0.3995, 0, 0.2499], ["F", "8j", 0.097, 0.1984, 0.2378]]}}, "values": {"formation_energy_eV_per_atom": -2.554, "energy_above_hull_meV_per_atom": 69, "cohesive_energy_eV_per_atom": 4.52, "band_gap_eV": 2.15, "gap_is_direct": false, "least_direct_gap_eV": 2.17, "density_g_per_cm3": 5.87, "volume_Å3_per_atom": 13.98, "magnetic_order": "antiferromagnetic", "kind_of_order_is_decided_in_this_method": true, "net_moment_μB_per_formula_unit": 0.0, "formation_energy_with_spin_orbit_eV_per_atom": -2.553, "band_gap_with_spin_orbit_eV": 2.08, "dimensions_of_bonding": 3, "is_polar": false, "nearest_neighbours_Å": {"Hf–F": 1.99, "Pd–F": 2.15}, "neighbours": {"Pd": "6 F (1 at 2.15, 3 at 2.17 and 2 at 2.23 Å) [PdF₆ octahedron, angles 81 to 101°]", "Hf": "6 F (2 at 1.99 and 4 at 2.01 Å) [HfF₆ octahedron, angles 87 to 93°]", "F1": "1 Hf at 1.99 Å and 1 Pd at 2.15 Å (Hf–F–Pd 144°)", "F2": "3 Pd (1 at 2.17 and 2 at 2.23 Å)", "F3": "1 Hf at 2.01 Å and 1 Pd at 2.17 Å (Hf–F–Pd 141°)"}, "shortest_distances_of_other_pairs_Å": {"Pd–Pd": 3.14, "Pd–Hf": 3.94}, "lowest_mixture_of_other_formulas": [{"formula": "PdF2", "space_group": "Pa-3", "share_of_atoms": 0.545, "formation_energy_eV_per_atom": -1.412, "structure_is_from": "the Materials Project"}, {"formula": "HfF4", "space_group": "P4_2/m", "share_of_atoms": 0.455, "formation_energy_eV_per_atom": -4.076, "structure_is_by_analogy": true}], "energy_above_that_mixture_meV_per_atom": 69}, "notes_on_the_results": {"notes": ["Through its 6 F, Pd shares edges with 2 Pd, and corners with 2 Pd (Pd–F–Pd 170°) and 3 Hf. Through its 6 F, Hf shares corners with 6 Pd.", "Started from a learned potential's guess instead, DFT relaxes the crystal into another form, which isn't clearly lower.", "The PdF₂ in the mixture lies 2 meV per atom below its usual form, which is in space group P4_2/mnm (COD 2310524).", "The HfF₄ in the mixture lies 6 meV per atom below a measured form, which is in space group C2/c (COD 1539700).", "Without a U, the gap in r²SCAN of a compound with moments on an open d shell can be several times too narrow."]}, "run_times": {"relaxation_and_ground_state": ["The learned potential PET-MAD, first guess at the structure, which DFT may not use (11 atoms): 14 s on 4 vCPUs (AMD EPYC).", "r²SCAN single point, 12 runs: from 4 s (11 atoms, 64 k-points, light settings) to 28 s (22 atoms, 32 k-points, spin-polarised, light settings) on 4 vCPUs (AMD EPYC), summing to 2.9 min.", "r²SCAN single point, 6 runs (spin-polarised): from 9 s (22 atoms, 32 k-points, light settings) to 29 s (22 atoms, 144 k-points) on 16 vCPUs (AMD EPYC), summing to 82 s.", "r²SCAN relaxation, 5 runs: from 10 s (11 atoms, 45 k-points, spin-polarised, 6 steps) to 32 s (22 atoms, 36 k-points, spin-polarised, 7 steps) on 16 vCPUs (AMD EPYC), summing to 81 s.", "r²SCAN single point with band energies, 3 runs (22 atoms, spin-polarised): from 12 s (24 k-points, bands at 15 k-points) to 62 s (144 k-points, bands at 145 k-points) on 16 vCPUs (AMD EPYC), summing to 2.0 min.", "r²SCAN+SOC single point with band energies (22 atoms, 24 k-points, bands at 15 k-points): 37 s on 16 vCPUs (AMD EPYC).", "Together these used 98 vCPU-minutes."]}}